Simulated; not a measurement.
{"material": "amorphous SiO₂/largely crystalline HfO₂ with an oxide layer of 50% Nb and 50% Zr, at 10.9×10¹⁴ cations/cm²", "family": "thinner and thicker dipole layers between amorphous silica and largely crystalline hafnia", "design": {"dopant": "Zr", "codopant": "Nb", "share": 50, "cations": 12}, "added_cations_1e14_per_cm2": {"Nb": 5.44, "Zr": 5.44}, "method": "Learned potentials made this structure. NEP89 quenched the two films, and PET-MAD relaxed them, and then, with every mass set to 25 u, melted the middle of the stack at 5000 K, held it at 3200 K for 4.5 ps, cooled it to 1400 K in 9 ps and then to 100 K, and relaxed it. r²SCAN at 500 eV (PAW, Γ point, dipole correction) then relaxed it for up to 12 steps, towards 0.12 eV/Å. Atoms tagged 0 stayed where the potentials put them, and those tagged 2 moved as one body. The undoped stacks' and crystalline oxides' values were calculated beforehand in the DFT code, with the same PAW files. A threshold shift is the vacuum step of a blank, which is the same stack with a layer of HfO₂, less this stack's. The blank's layer has as many cations as this one. What HSE06 adds to the blank is taken from a blank with eight. No cell was tested for whether bonds still join the silica to the hafnia.", "check_against_measurements": "At this dose the method failed its check. With La, Al and Y, mean shifts from the blank were 0.37 V off, where predicting no shift gives 0.29, though the three came out in the measured order. From the stack with no layer, which wasn't the check's zero, they were 0.20 V off. The measured values were interpolated or scaled from other doses, and the other elements and quantities are unchecked at this one. No measured shift was compared for Nb. No measured shift was compared for Zr.", "limits": "There is no silicon channel, gate metal or fixed charge, and the layer was put at the interface by hand. The potentials have no explicit long-range electrostatics. PET-MAD's energies favour large dipoles more than r²SCAN's do, so it probably exaggerates differences between layers. The slab's free faces can set its gap. The melt's height is fixed by an assumed volume for each oxide, which the added thickness mostly repeats.", "note": "This is one small glass. Its step scatters from glass to glass by 0.6 to 1.2 V, depending on the layer, so only the mean of many is a prediction. A state's shares are as the DFT code divides it among the atoms, and another division would give other shares.", "zero_of_the_shifts": "The blank only adds HfO₂ to HfO₂, which should shift nothing, yet its vacuum step lies 0.41 ± 0.05 V from that of the stack with no layer, for an unknown cause. So the zero of these shifts is unsure by about that much, and those from the blank were mostly more negative than the measured ones. This layer's mean shift is negative from the blank and positive from the stack with no layer, so the calculation doesn't show which way it moves a threshold.", "threshold_shift_of_all_cells_V": {"mean": -0.252, "standard_error": 0.07, "cells": 127, "mean_from_the_stack_with_no_layer": 0.148}, "r2SCAN": {"vacuum_step_hafnia_less_silica_eV": -1.14, "slab_gap_eV": 3.206, "highest_filled_state_shares": {"O": 0.96, "Si": 0.0, "Hf": 0.04, "Nb": 0.0, "Zr": 0.0}, "lowest_empty_state_shares": {"O": 0.33, "Si": 0.0, "Hf": 0.04, "Nb": 0.6, "Zr": 0.04}, "threshold_shift_V": -0.638, "largest_force_left_eV_per_angstrom": 0.105, "dopants": {"Nb": {"effective_coordination_number": 5.27, "oxygen_bond_angstrom": 1.952, "share_of_its_oxygens_on_Si": 0.03, "share_of_its_oxygens_on_Hf": 0.7}, "Zr": {"effective_coordination_number": 5.44, "oxygen_bond_angstrom": 2.101, "share_of_its_oxygens_on_Si": 0.03, "share_of_its_oxygens_on_Hf": 0.66}}, "Si_O_Si_bridges": 47, "oxygens_on_one_Si": 2, "O_O_bonds": 0}, "structure_from_the_learned_potentials": {"cell_angstrom": [10.5, 10.5, 31.0], "elements": "O O O Si O O Si Si O O O O O O Si O O Si Si O O O Si O O Si Si Si Si O O O Si Si O O O O O O O O O Si O Si O O O O O O Si Si Si O Si O Si O Si O O Si O Si Si O O O O O O O Hf O O O Hf O O O Hf O O O O Hf Hf Hf O Hf Hf Hf O Hf Hf O Hf O Hf Hf O O O Hf Hf O O O O O Hf O O O Hf O O O Hf Hf O Hf O Hf Hf O O O O O O O O O Hf O O O O O O O O Nb O O O O O Nb O O O O Zr O Nb O O O Zr Nb O O O O Nb O O Zr Zr Zr O O O O Zr Nb O O O", "tags": "001010111011001110000110000011110101011110001100110011000111111100001100212122211211121222112121112111212212211112122212222121111112221122221212111111111111111111111111111111111111111", "positions_angstrom": [[1.993, 1.491, 8.878], [4.124, 2.274, 7.481], [1.918, 9.317, 12.239], [9.264, 4.665, 5.957], [8.251, 0.124, 13.078], [5.684, 2.677, 5.45], [4.767, 9.993, 9.524], [3.763, 4.01, 11.189], [8.258, 0.719, 10.418], [8.797, 4.752, 7.511], [8.612, 8.737, 9.895], [0.963, 5.751, 9.709], [2.145, 7.383, 7.941], [10.11, 0.345, 8.633], [6.457, 5.321, 10.56], [9.923, 8.83, 12.35], [3.499, 3.604, 9.662], [0.971, 0.713, 7.871], [4.201, 2.12, 5.875], [4.209, 0.537, 5.513], [8.827, 8.846, 5.966], [4.021, 2.671, 12.053], [8.72, 10.232, 9.221], [0.707, 1.694, 6.588], [6.186, 9.282, 5.946], [2.077, 8.446, 6.708], [9.853, 7.606, 6.276], [4.667, 9.713, 6.334], [4.823, 1.322, 11.693], [4.047, 7.862, 12.72], [7.677, 4.87, 11.535], [6.579, 4.542, 9.138], [0.854, 7.152, 8.906], [8.919, 3.846, 11.291], [7.365, 2.613, 7.58], [5.027, 5.019, 11.229], [4.688, 10.034, 7.922], [3.653, 9.12, 10.323], [1.011, 6.799, 12.158], [0.781, 8.308, 10.057], [4.247, 0.036, 12.504], [10.065, 7.369, 7.903], [2.804, 2.816, 5.302], [7.881, 3.848, 8.498], [4.684, 1.016, 10.096], [7.915, 1.206, 11.927], [1.689, 9.894, 7.313], [1.978, 3.761, 7.579], [10.323, 4.497, 11.7], [6.638, 6.863, 10.157], [3.549, 8.567, 6.033], [7.71, 10.076, 7.97], [3.511, 9.167, 11.965], [1.067, 5.431, 11.313], [2.926, 2.761, 8.448], [8.186, 3.61, 5.284], [1.425, 3.113, 6.194], [6.153, 9.402, 10.083], [8.509, 9.026, 13.063], [9.945, 1.31, 18.622], [7.198, 8.296, 10.578], [8.776, 2.535, 12.211], [6.36, 1.585, 12.053], [0.774, 8.328, 11.685], [9.304, 6.249, 5.54], [7.235, 2.443, 5.958], [7.643, 9.903, 6.359], [7.726, 0.898, 5.668], [8.867, 3.426, 9.718], [2.449, 4.737, 11.756], [0.268, 4.088, 5.623], [0.856, 7.983, 5.725], [8.276, 4.812, 25.664], [9.205, 6.482, 19.684], [1.732, 3.06, 25.288], [9.44, 10.016, 20.219], [8.274, 1.313, 25.66], [0.26, 10.061, 23.903], [9.647, 8.31, 24.189], [5.907, 3.125, 20.464], [7.34, 1.619, 18.477], [0.258, 3.062, 23.901], [5.357, 8.321, 20.449], [9.453, 1.093, 22.095], [1.548, 1.412, 21.726], [2.983, 10.068, 23.705], [9.408, 8.226, 21.982], [1.732, 10.061, 25.29], [1.733, 6.559, 25.284], [6.983, 6.56, 25.292], [3.566, 4.35, 19.653], [2.98, 3.054, 21.459], [4.398, 8.312, 24.186], [2.806, 10.186, 21.631], [3.027, 8.313, 25.656], [8.017, 9.958, 21.691], [8.089, 6.672, 21.509], [6.827, 8.312, 21.909], [6.979, 3.06, 25.289], [7.913, 4.116, 16.535], [7.638, 3.051, 21.689], [0.018, 4.752, 20.334], [0.584, 1.312, 25.716], [2.146, 1.536, 17.562], [3.027, 4.81, 25.654], [9.646, 1.311, 24.189], [8.279, 10.292, 18.502], [5.835, 8.314, 25.716], [5.508, 3.06, 23.898], [1.761, 4.759, 17.55], [6.798, 9.852, 19.843], [2.229, 6.861, 15.195], [5.579, 1.252, 19.75], [2.985, 6.562, 23.7], [4.213, 10.06, 20.164], [5.511, 6.562, 23.902], [4.394, 1.31, 24.189], [0.586, 4.813, 25.714], [9.404, 5.052, 22.002], [8.234, 10.061, 23.705], [6.982, 10.061, 25.288], [9.644, 4.811, 24.189], [8.277, 8.311, 25.662], [1.598, 6.656, 16.985], [0.586, 8.308, 25.715], [2.662, 6.437, 21.575], [8.579, 5.822, 17.708], [2.962, 10.156, 16.266], [4.785, 8.553, 18.325], [4.097, 1.345, 22.106], [9.638, 4.228, 18.36], [8.233, 6.561, 23.706], [0.261, 6.56, 23.894], [5.834, 4.811, 25.713], [9.28, 2.96, 20.562], [1.598, 4.665, 21.731], [4.398, 4.81, 24.184], [5.832, 1.31, 25.715], [2.98, 3.056, 23.701], [3.025, 1.312, 25.664], [4.156, 4.767, 22.042], [8.23, 3.064, 23.704], [4.128, 8.409, 22.096], [5.513, 10.062, 23.896], [1.222, 6.415, 19.975], [1.424, 0.97, 15.799], [7.553, 8.652, 17.391], [1.694, 8.361, 21.504], [8.525, 8.43, 14.567], [6.053, 4.74, 18.424], [8.625, 0.286, 16.446], [9.395, 9.124, 16.134], [4.17, 6.65, 20.237], [4.887, 0.697, 17.799], [0.417, 9.84, 15.315], [6.887, 1.178, 21.559], [0.474, 8.347, 19.851], [7.004, 6.343, 16.52], [0.036, 1.366, 20.471], [9.996, 9.085, 17.975], [6.863, 4.97, 21.618], [6.639, 6.761, 19.899], [8.932, 2.565, 17.275], [2.682, 3.323, 18.347], [5.109, 5.22, 14.45], [10.489, 2.177, 15.993], [1.53, 10.27, 19.811], [4.082, 3.358, 16.998], [5.773, 7.822, 16.893], [10.069, 6.78, 16.759], [1.971, 8.221, 18.224], [3.101, 10.042, 18.276], [5.802, 4.524, 16.197], [4.098, 6.896, 14.491], [7.356, 8.303, 12.191], [3.601, 1.957, 19.661], [4.475, 6.371, 16.675], [2.667, 1.814, 14.791], [4.407, 1.567, 16.045], [5.471, 5.084, 20.122], [1.227, 3.031, 19.807], [5.911, 2.546, 15.435], [5.261, 8.473, 15.271]]}, "structure_after_r2SCAN": {"cell_angstrom": [10.5, 10.5, 31.0], "elements": "O O O Si O O Si Si O O O O O O Si O O Si Si O O O Si O O Si Si Si Si O O O Si Si O O O O O O O O O Si O Si O O O O O O Si Si Si O Si O Si O Si O O Si O Si Si O O O O O O O Hf O O O Hf O O O Hf O O O O Hf Hf Hf O Hf Hf Hf O Hf Hf O Hf O Hf Hf O O O Hf Hf O O O O O Hf O O O Hf O O O Hf Hf O Hf O Hf Hf O O O O O O O O O Hf O O O O O O O O Nb O O O O O Nb O O O O Zr O Nb O O O Zr Nb O O O O Nb O O Zr Zr Zr O O O O Zr Nb O O O", "tags": "001010111011001110000110000011110101011110001100110011000111111100001100212122211211121222112121112111212212211112122212222121111112221122221212111111111111111111111111111111111111111", "positions_angstrom": [[1.993, 1.491, 8.878], [4.124, 2.274, 7.481], [1.931, 9.32, 12.219], [9.264, 4.665, 5.957], [8.191, 0.184, 13.059], [5.684, 2.677, 5.45], [4.78, 10.035, 9.515], [3.756, 4.068, 11.164], [8.244, 0.755, 10.403], [8.797, 4.752, 7.511], [8.601, 8.766, 9.914], [0.945, 5.757, 9.712], [2.145, 7.383, 7.941], [10.11, 0.345, 8.633], [6.468, 5.356, 10.55], [9.936, 8.954, 12.322], [3.489, 3.638, 9.646], [0.971, 0.713, 7.871], [4.201, 2.12, 5.875], [4.209, 0.537, 5.513], [8.827, 8.846, 5.966], [3.995, 2.724, 12.022], [8.714, 10.25, 9.222], [0.707, 1.694, 6.588], [6.186, 9.282, 5.946], [2.077, 8.446, 6.708], [9.853, 7.606, 6.276], [4.667, 9.713, 6.334], [4.803, 1.386, 11.647], [4.145, 7.953, 12.629], [7.696, 4.91, 11.517], [6.593, 4.572, 9.133], [0.854, 7.152, 8.906], [8.924, 3.87, 11.287], [7.365, 2.613, 7.58], [5.041, 5.045, 11.219], [4.688, 10.034, 7.922], [3.627, 9.188, 10.272], [0.922, 6.827, 12.159], [0.779, 8.317, 10.048], [4.212, 0.111, 12.451], [10.065, 7.369, 7.903], [2.804, 2.816, 5.302], [7.881, 3.848, 8.498], [4.699, 1.071, 10.051], [7.886, 1.26, 11.899], [1.689, 9.894, 7.313], [1.978, 3.761, 7.579], [10.342, 4.484, 11.698], [6.633, 6.905, 10.172], [3.549, 8.567, 6.033], [7.71, 10.076, 7.97], [3.514, 9.228, 11.909], [1.052, 5.463, 11.318], [2.926, 2.761, 8.448], [8.186, 3.61, 5.284], [1.425, 3.113, 6.194], [6.141, 9.442, 10.149], [8.534, 9.103, 13.067], [9.966, 1.704, 18.617], [7.196, 8.329, 10.616], [8.762, 2.569, 12.218], [6.337, 1.665, 12.017], [0.762, 8.362, 11.674], [9.304, 6.249, 5.54], [7.235, 2.443, 5.958], [7.643, 9.903, 6.359], [7.726, 0.898, 5.668], [8.862, 3.43, 9.72], [2.463, 4.82, 11.742], [0.268, 4.088, 5.623], [0.856, 7.983, 5.725], [8.31, 5.178, 25.668], [9.281, 6.902, 19.674], [1.766, 3.425, 25.292], [9.484, 10.343, 20.149], [8.308, 1.678, 25.664], [0.294, 10.426, 23.907], [9.681, 8.675, 24.194], [5.904, 3.484, 20.554], [7.375, 2.06, 18.563], [0.292, 3.427, 23.905], [5.391, 8.68, 20.459], [9.547, 1.384, 22.08], [1.604, 1.786, 21.75], [3.017, 10.433, 23.709], [9.422, 8.606, 22.019], [1.767, 10.426, 25.295], [1.767, 6.924, 25.288], [7.017, 6.925, 25.296], [3.581, 4.662, 19.726], [3.019, 3.405, 21.464], [4.433, 8.678, 24.191], [2.827, 10.548, 21.648], [3.061, 8.678, 25.661], [8.086, 10.293, 21.68], [8.132, 7.04, 21.519], [6.855, 8.684, 21.915], [7.014, 3.425, 25.293], [8.09, 4.596, 16.544], [7.673, 3.429, 21.705], [0.096, 5.111, 20.359], [0.618, 1.677, 25.721], [2.137, 1.906, 17.588], [3.061, 5.175, 25.659], [9.68, 1.676, 24.193], [8.273, 10.761, 18.482], [5.87, 8.68, 25.721], [5.543, 3.425, 23.903], [1.934, 5.118, 17.542], [6.84, 10.228, 19.849], [2.302, 7.245, 15.09], [5.633, 1.624, 19.817], [3.019, 6.927, 23.705], [4.239, 10.414, 20.194], [5.545, 6.928, 23.906], [4.428, 1.675, 24.193], [0.62, 5.179, 25.718], [9.453, 5.439, 22.001], [8.268, 10.426, 23.71], [7.016, 10.426, 25.293], [9.679, 5.176, 24.194], [8.311, 8.676, 25.666], [2.058, 7.041, 16.985], [0.62, 8.673, 25.719], [2.702, 6.815, 21.572], [8.9, 6.231, 17.68], [3.034, 10.612, 16.266], [4.852, 8.968, 18.343], [4.154, 1.702, 22.098], [9.776, 4.584, 18.411], [8.267, 6.926, 23.71], [0.295, 6.925, 23.899], [5.869, 5.176, 25.718], [9.349, 3.321, 20.622], [1.646, 5.028, 21.75], [4.432, 5.176, 24.189], [5.867, 1.675, 25.719], [3.014, 3.422, 23.706], [3.06, 1.678, 25.669], [4.201, 5.161, 22.05], [8.265, 3.43, 23.709], [4.139, 8.745, 22.098], [5.547, 10.427, 23.9], [1.306, 6.772, 19.96], [1.577, 1.441, 15.737], [7.432, 9.373, 17.191], [1.712, 8.74, 21.442], [8.633, 8.659, 14.622], [5.952, 5.028, 18.485], [8.666, 0.926, 16.392], [9.397, 9.756, 16.014], [4.18, 7.02, 20.208], [4.972, 1.072, 17.827], [0.425, 10.431, 15.189], [6.969, 1.544, 21.585], [0.571, 8.704, 19.744], [7.044, 6.782, 16.879], [0.094, 1.716, 20.474], [9.935, 9.47, 17.783], [6.907, 5.34, 21.657], [6.654, 7.105, 19.949], [9.072, 2.979, 17.234], [2.743, 3.669, 18.347], [5.305, 5.589, 14.646], [10.672, 2.672, 16.0], [1.543, 10.695, 19.822], [4.177, 3.677, 17.013], [5.827, 8.261, 16.925], [10.469, 7.024, 16.891], [2.046, 8.703, 18.23], [3.145, 10.562, 18.321], [5.971, 4.845, 16.352], [4.196, 7.208, 14.502], [7.402, 8.308, 12.229], [3.631, 2.247, 19.628], [4.285, 6.883, 16.761], [2.884, 2.286, 14.808], [4.603, 1.926, 16.057], [5.484, 5.447, 20.188], [1.281, 3.373, 19.832], [6.177, 2.905, 15.614], [5.347, 8.772, 15.219]]}, "run_times": ["melt and quench of 2 cells with the learned potential PET-MAD, 64 runs (183 atoms): 2,606 to 5,944 s each on 4 vCPUs (AMD EPYC, Intel Xeon).", "r²SCAN relaxation, 127 runs (183 atoms): 111 to 763 s each on 16 vCPUs (AMD EPYC, Intel Xeon).", "HSE06 single point, 4 runs (183 atoms): 611 to 882 s each on 16 vCPUs (AMD EPYC, Intel Xeon)."]}